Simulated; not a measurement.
{"formula": "Pd2ZrSn", "space_group": "P6_3/mmc", "property": "band gap", "method": {"name": "HSE06, without phonons or spin–orbit coupling", "program": "dft", "known_error": "In our tests HSE06 closed several narrow gaps, of up to 0.3 eV, and an optical one of 0.75 eV. A zero can also be false where the real crystal has a lower symmetry."}, "caution": "The crystal's structure or ground state is in some doubt; see the notes after the results.", "structure": {"cell": {"a": 4.48, "c": 8.543}, "sites": [["Pd", "4f", "1/3", "2/3", 0.589], ["Zr", "2c", "1/3", "2/3", 0.25], ["Sn", "2a", 0, 0, 0]], "relaxed_in": "r²SCAN", "starting_structure": "a calculated one from the Alexandria database"}, "values": {"band_gap_eV": 0.0, "band_gap_with_spin_orbit_eV": null}, "ground_state": {"method": "r²SCAN", "program": "dft", "energy_above_hull_meV_per_atom": 73, "band_gap_eV": 0.0, "band_gap_with_spin_orbit_eV": 0.0, "magnetic_order": "none"}, "notes_on_the_results": {"notes": ["HSE06 with spin–orbit coupling wasn't run, since so plain a metal would have no gap with it either.", "The remaining notes are on the crystal's structure and ground state.", "Another structure of this formula, one from the Materials Project in space group Fm-3m, lies 25 meV per atom below the crystal."]}, "run_times": {"this_property": ["HSE06 single point with band energies (8 atoms, 144 k-points, bands at 3 k-points): 25 s on 16 vCPUs (AMD EPYC)."]}}